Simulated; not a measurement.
{"material": "amorphous TiO₂", "defect": "Co in place of Ti", "method": "These results are calculated by density functional theory, in the hybrid HSE06 unless a key names another functional. The film is modelled by 6 periodic cells, with no surface, which were chosen from 8 for a low energy and a wide gap. First the learned potential PET-MAD-S 1.6 quenched them from the melt at about 50 K/ps, with springs to keep hot anions from pairing. r²SCAN then aged each by keeping whichever of over 100 local disturbances lowered it, and r²SCAN+rVV10 relaxed it to zero stress. Plain r²SCAN then relaxed its atoms once more. Each site is a random Ti atom of a cell. The film only relaxes about the defect, and isn't melted or annealed with it, so an impurity that was there during growth may be bonded otherwise. Our plane-wave PAW DFT code relaxed each charge at fixed volume and spin, first in r²SCAN (500 eV) from distorted starts and from the neighbouring charges' structures, and then in HSE06 (450 eV) from the best of those, at Γ. Spin–orbit coupling and zero-point motion are left out. Charged cells have Kumagai and Oba's correction, and vertical levels that of Gake et al., both in our own code, with the film's dielectric constants from perturbation theory in r²SCAN, at Γ in one to three of its cells.", "known_error": "In our tests, mostly on vacancies, H and main-group guests in oxides and nitrides, a site's thermodynamic level in HSE06 moved by 0.05 eV in VASP at the same structures (root mean square), by 0.2 in a cell four times as large, and by 0.2 with 60% more starts, which moved a mean of six sites by 0.1. Most hardly moved, and a few by 1 eV or more. Those starts moved HSE06's vertical levels by 0.4 eV, and formation energies in both HSE06 and r²SCAN by 0.2, apart from two sites in Si₃N₄. Where we compared them, HSE06's gaps of such cells lay from about 1.5 eV under measured ones (SiO₂ and AlN) to about 1 over (Nb₂O₅), so whether a level near an edge is in a real film's gap isn't settled.", "check_against_measurements": "In HSE06, eleven vertical levels in amorphous oxides were 0.9 eV from measured absorption, photoemission and detrapping energies (root mean square), which misses our bar of 0.6, though an absorption also has the attraction that these leave out. The error in a change was 1.2 eV, against 2.1 for predicting none. HSE06's thermodynamic levels in two silicate glasses failed against redox potentials in melts: under 80% of pairs were in order, and changes were worse than predicting none. A melt compensates each charge and these cells don't, and the errors follow the defect's charge, by about 1 eV for each unit.", "definitions": "A level is the Fermi level at which two relaxed charges are equal in energy, whatever barrier lies between them. A vertical level keeps the atoms of its first charge, and has no attraction between electron and hole. Each method's edges are its own highest filled and lowest empty levels of the same cell with nothing added. They can be tail states, and they and the film's own traps can lie on the miscoordinated atoms that a fast quench leaves. U is the level at which a charge gains an electron less that at which it loses one. It is given only at sites where every carrier is on or beside the defect, and the spin on the Co changes in both steps with no bond between anions made or broken, so its mean needn't be the difference of the mean levels. A carrier counts as spread if under about half of it lies in a sphere of 15 atoms' volume. So small a cell can't hold a shallow, hydrogen-like state. A state with no unpaired electron is spin-restricted. Each method has its own state of each charge, which is the lowest that it found, except that one with a spread carrier has to be 0.7 eV lower to count, and one with a carrier trapped elsewhere 0.5 eV. Charges that weren't tried can be lower, as the film itself can trap further carriers. A bond is any contact within 0.45 Å of the covalent radii's sum that no third atom bridges at over 80°. Formation energies have the Fermi level at the method's own valence edge, and exchange atoms with fcc Co and ω-Ti. They leave out what the glass itself gained, where undoing the defect shows a gain. If the Co held all the change, its formal valence would be the charge plus 4. An atom's spin or share is that in its Voronoi cell.", "charges_tried": ["+1", "0", "−1", "−2", "−3"], "site": "4 of 6", "place_angstrom": [2.62, 5.83, 7.33], "bonds_of_the_Ti_that_was_there_in_r2scan": "O at 1.85, O at 1.85, O at 1.87, O at 1.98, O at 2.09, O at 2.18 Å", "the_host_cells_atoms_by_number_of_bonds_in_r2scan": {"O": {"2": 16, "3": 46, "4": 10}, "Ti": {"4": 2, "5": 7, "6": 22, "7": 5}}, "structure_before_relaxing_made_from_the_r2scan_host": {"lattice_angstrom": [[10.589, 0.21, 0.247], [0.209, 10.843, 0.093], [0.248, 0.098, 10.787]], "positions_angstrom": {"O1": [4.36, 4.48, 0.69], "O2": [4.4, 3.55, 3.91], "O3": [6.6, 5.68, 9.8], "O4": [8.26, 1.69, 6.59], "O5": [0.23, 1.23, 9.55], "O6": [7.53, 3.65, 0.26], "O7": [5.27, 7.75, 9.95], "O8": [6.3, 8.4, 4.4], "O9": [2.71, 1.0, 9.96], "O10": [9.65, 1.86, 1.42], "O11": [5.15, 6.38, 3.42], "O12": [9.17, 4.1, 5.79], "O13": [9.73, 1.47, 4.36], "O14": [2.16, 7.64, 7.29], "O15": [6.7, 1.44, 4.33], "O16": [5.92, 8.26, 1.43], "O17": [1.65, 4.91, 0.65], "O18": [1.21, 3.0, 5.16], "O19": [9.97, 8.36, 7.82], "O20": [5.02, 11.01, 8.32], "O21": [1.53, 2.36, 2.55], "O22": [9.52, 4.67, 0.93], "O23": [6.15, 6.33, 6.13], "O24": [5.36, 10.74, 5.59], "O25": [3.48, 8.51, 4.7], "O26": [8.58, 3.46, 3.26], "O27": [1.55, 10.95, 1.4], "O28": [8.72, 2.81, 9.04], "O29": [8.7, 8.13, 2.75], "O30": [2.65, 4.91, 3.05], "O31": [4.94, 8.17, 7.07], "O32": [1.84, 6.01, 9.26], "O33": [10.25, 10.26, 3.14], "O34": [4.23, 5.68, 8.46], "O35": [10.91, 2.48, 7.53], "O36": [5.1, 2.55, 6.89], "O37": [10.17, 9.68, 0.49], "O38": [9.34, 7.13, 9.93], "O39": [0.26, 6.91, 0.8], "O40": [6.67, 3.71, 5.25], "O41": [6.74, 1.2, 0.63], "O42": [2.88, 9.31, 10.65], "O43": [2.73, 1.71, 7.47], "O44": [11.11, 8.79, 5.41], "O45": [5.82, 2.89, 9.52], "O46": [7.45, 5.16, 7.65], "O47": [3.3, 1.69, 4.91], "O48": [8.9, 10.67, 8.82], "O49": [8.42, 9.99, 5.31], "O50": [7.3, 6.3, 1.31], "O51": [4.2, 1.84, 1.37], "O52": [4.95, 10.31, 0.23], "O53": [2.67, 10.22, 6.71], "O54": [0.58, 3.67, 9.79], "O55": [10.02, 5.3, 8.28], "O56": [1.89, 4.13, 7.5], "O57": [6.98, 10.3, 2.7], "O58": [10.8, 6.26, 3.55], "O59": [3.26, 3.32, 9.47], "O60": [7.68, 5.84, 3.73], "O61": [0.97, 5.72, 5.89], "O62": [1.43, 8.18, 2.59], "O63": [10.82, 11.07, 6.74], "O64": [1.62, 10.93, 4.31], "O65": [6.15, 3.85, 2.23], "O66": [8.93, 6.74, 6.02], "O67": [0.88, 9.55, 8.85], "O68": [3.35, 6.85, 1.35], "O69": [7.35, 7.69, 8.48], "O70": [3.64, 5.91, 5.79], "O71": [7.95, 9.17, 10.67], "O72": [3.68, 9.83, 2.31], "Ti73": [6.67, 10.25, 0.93], "Ti74": [4.72, 7.19, 5.14], "Ti75": [4.5, 4.93, 2.55], "Ti76": [3.33, 4.97, 10.17], "Ti77": [9.33, 1.34, 7.91], "Ti78": [10.54, 7.0, 5.12], "Ti79": [0.19, 1.1, 2.45], "Ti80": [3.29, 0.39, 0.86], "Ti81": [7.06, 7.41, 10.6], "Ti82": [7.59, 5.26, 5.56], "Ti83": [10.26, 8.7, 2.05], "Ti84": [9.67, 3.01, 10.75], "Ti85": [5.87, 6.61, 8.03], "Ti86": [2.47, 3.14, 3.86], "Ti87": [4.48, 9.92, 6.96], "Ti88": [1.69, 1.22, 5.97], "Ti89": [1.63, 6.22, 1.99], "Ti90": [8.24, 2.57, 4.84], "Ti91": [4.11, 8.37, 0.59], "Ti92": [1.15, 9.03, 7.07], "Ti93": [7.24, 4.03, 9.18], "Ti94": [2.43, 9.41, 3.56], "Ti95": [5.74, 2.72, 0.76], "Ti96": [8.95, 6.79, 8.0], "Ti97": [1.48, 10.5, 10.35], "Ti98": [6.82, 10.24, 4.49], "Ti99": [10.8, 4.31, 6.84], "Ti100": [9.6, 9.2, 9.55], "Ti101": [10.9, 5.87, 10.48], "Ti102": [1.59, 2.42, 8.87], "Ti103": [5.2, 2.29, 5.07], "Ti104": [4.44, 1.93, 8.4], "Ti105": [7.01, 7.44, 2.92], "Ti106": [10.11, 10.49, 5.02], "Ti107": [7.96, 4.62, 2.05], "Co108": [2.62, 5.83, 7.33]}}, "gap_in_hse06_ev": 4.23, "gap_in_r2scan_ev": 2.96, "levels": [{"charges": "+1/0", "above_valence_edge_in_hse06_ev": 1.95, "below_conduction_edge_in_hse06_ev": 2.29, "above_valence_edge_in_r2scan_ev": 0.83}, {"charges": "0/−1", "above_valence_edge_in_hse06_ev": 1.5, "below_conduction_edge_in_hse06_ev": 2.74, "above_valence_edge_in_r2scan_ev": 1.35}, {"charges": "−1/−2", "above_valence_edge_in_hse06_ev": 2.34, "below_conduction_edge_in_hse06_ev": 1.89, "above_valence_edge_in_r2scan_ev": 1.89}, {"charges": "−2/−3", "above_valence_edge_in_hse06_ev": 3.58, "below_conduction_edge_in_hse06_ev": 0.66, "above_valence_edge_in_r2scan_ev": 2.97, "notes_on_hse06": ["Here a carrier lies mainly on the film's atoms beyond the defect's first neighbours at charge −3, in a trap that the film has anyway or that the defect made."]}, {"charges": "+1/−1", "above_valence_edge_in_hse06_ev": 1.72, "below_conduction_edge_in_hse06_ev": 2.51, "above_valence_edge_in_r2scan_ev": 1.09}], "vertical_levels": [{"from_charge": "+1", "to_charge": "0", "above_valence_edge_in_hse06_ev": 3.13, "below_conduction_edge_in_hse06_ev": 1.11}, {"from_charge": "0", "to_charge": "+1", "above_valence_edge_in_hse06_ev": 1.23, "below_conduction_edge_in_hse06_ev": 3.01}, {"from_charge": "−1", "to_charge": "0", "above_valence_edge_in_hse06_ev": 0.26, "below_conduction_edge_in_hse06_ev": 3.98}, {"from_charge": "−1", "to_charge": "−2", "above_valence_edge_in_hse06_ev": 3.25, "below_conduction_edge_in_hse06_ev": 0.98}, {"from_charge": "−2", "to_charge": "−1", "above_valence_edge_in_hse06_ev": 1.49, "below_conduction_edge_in_hse06_ev": 2.74}], "states_in_hse06": [{"charge": "+1", "unpaired_electrons": 2, "carriers": "on or beside the defect", "lowest_of_the_charges_tried_at_fermi_levels": "below 1.72 eV", "formation_energy_in_r2scan_ev": 6.71, "correction_included_in_hse06_ev": 0.02, "bonds_of_the_added_Co": "O at 1.78, O at 1.83, O at 1.83, O at 1.99, O at 2.06, O at 2.21 Å", "new_bonds_between_anions": ["O32–O56 at 1.40 Å"], "atoms_with_most_spin": [{"atom": "Co108", "spin": 1.89}], "other_minima": [{"uncorrected_energy_over_this_in_hse06_ev": 0.72, "unpaired_electrons": 4}, {"uncorrected_energy_over_this_in_hse06_ev": 0.8, "unpaired_electrons": 2}, {"uncorrected_energy_over_this_in_hse06_ev": 1.03, "unpaired_electrons": 2}, {"uncorrected_energy_over_this_in_hse06_ev": 1.3, "unpaired_electrons": 4}, {"uncorrected_energy_over_this_in_hse06_ev": 1.37, "unpaired_electrons": 2}], "unpaired_electrons_tried_in_either_method": [0, 2, 4], "starts": {"HSE06": 8, "r²SCAN": 20}, "largest_force_ev_per_angstrom": 0.02, "relaxed_positions_of_atoms_that_moved_over_0.15_angstrom": {"O17": [1.8, 5.35, 0.27], "O30": [2.57, 4.9, 2.87], "O32": [1.79, 5.36, 8.65], "O38": [9.49, 7.04, 9.9], "O55": [9.84, 5.15, 8.2], "O56": [1.79, 4.26, 7.78], "O58": [10.89, 6.41, 3.58], "O68": [3.47, 6.91, 1.55], "O70": [3.6, 5.99, 5.63], "Ti76": [3.51, 4.9, 10.01], "Ti99": [10.64, 4.28, 6.77], "Ti101": [10.75, 5.8, 10.68], "Ti103": [5.17, 2.43, 5.02], "Co108": [2.7, 5.92, 7.17]}}, {"charge": "0", "unpaired_electrons": 3, "carriers": "on or beside the defect", "formation_energy_in_r2scan_ev": 7.54, "bonds_of_the_added_Co": "O at 1.90, O at 1.92, O at 2.07, O at 2.10, O at 2.11, O at 2.21 Å", "new_bonds_between_anions": ["O32–O56 at 1.43 Å"], "atoms_with_most_spin": [{"atom": "Co108", "spin": 2.69}], "other_minima": [{"uncorrected_energy_over_this_in_hse06_ev": 0.07, "unpaired_electrons": 5}, {"uncorrected_energy_over_this_in_hse06_ev": 0.09, "unpaired_electrons": 3}, {"uncorrected_energy_over_this_in_hse06_ev": 0.38, "unpaired_electrons": 1}, {"uncorrected_energy_over_this_in_hse06_ev": 1.07, "unpaired_electrons": 5, "carriers": "some trapped elsewhere in the film"}], "unpaired_electrons_tried_in_either_method": [1, 3, 5], "starts": {"HSE06": 6, "r²SCAN": 18}, "largest_force_ev_per_angstrom": 0.041, "relaxed_positions_of_atoms_that_moved_over_0.15_angstrom": {"O17": [1.8, 5.31, 0.37], "O18": [1.26, 3.08, 5.29], "O24": [5.36, 10.58, 5.59], "O30": [2.58, 4.91, 2.89], "O32": [1.68, 5.35, 8.83], "O38": [9.56, 7.09, 9.9], "O46": [7.23, 5.01, 7.56], "O54": [0.58, 3.55, 10.01], "O55": [9.73, 5.11, 8.25], "O56": [1.66, 4.26, 7.92], "O58": [10.89, 6.4, 3.62], "O61": [0.85, 5.65, 5.98], "O68": [3.46, 6.93, 1.55], "O70": [3.61, 5.94, 5.44], "Ti76": [3.47, 4.89, 10.01], "Ti99": [10.62, 4.29, 6.84], "Ti101": [10.82, 5.77, 10.66], "Co108": [2.73, 5.87, 7.12]}}, {"charge": "−1", "unpaired_electrons": 4, "carriers": "on or beside the defect", "lowest_of_the_charges_tried_at_fermi_levels": "above 1.72 eV and below 2.34 eV", "formation_energy_in_r2scan_ev": 8.89, "correction_included_in_hse06_ev": 0.06, "bonds_of_the_added_Co": "O at 1.83, O at 1.86, O at 1.93, O at 2.02, O at 2.07, O at 2.31 Å", "atoms_with_most_spin": [{"atom": "Co108", "spin": 3.18}, {"atom": "O56", "spin": 0.23, "from_the_added_atom_angstrom": 1.8, "bonds": "Co at 1.83, Ti at 1.87, Ti at 2.21 Å"}, {"atom": "O14", "spin": 0.13, "from_the_added_atom_angstrom": 1.9, "bonds": "Ti at 1.69, Co at 1.86 Å"}, {"atom": "O34", "spin": 0.1, "from_the_added_atom_angstrom": 2.0, "bonds": "Ti at 1.90, Ti at 1.99, Co at 2.02 Å"}], "other_minima": [{"uncorrected_energy_over_this_in_hse06_ev": 0.17, "unpaired_electrons": 2}, {"uncorrected_energy_over_this_in_hse06_ev": 0.54, "unpaired_electrons": 0}, {"uncorrected_energy_over_this_in_hse06_ev": 1.9, "unpaired_electrons": 4, "carriers": "some trapped elsewhere in the film"}, {"uncorrected_energy_over_this_in_hse06_ev": 1.9, "unpaired_electrons": 2, "carriers": "some trapped elsewhere in the film"}], "unpaired_electrons_tried_in_either_method": [0, 2, 4], "starts": {"HSE06": 5, "r²SCAN": 17}, "largest_force_ev_per_angstrom": 0.034, "relaxed_positions_of_atoms_that_moved_over_0.15_angstrom": {"O24": [5.36, 10.58, 5.61]}}, {"charge": "−2", "unpaired_electrons": 3, "carriers": "on or beside the defect", "lowest_of_the_charges_tried_at_fermi_levels": "above 2.34 eV and below 3.58 eV", "formation_energy_in_r2scan_ev": 10.78, "correction_included_in_hse06_ev": 0.18, "bonds_of_the_added_Co": "O at 1.93, O at 1.96, O at 1.98, O at 2.10, O at 2.14, O at 2.35 Å", "atoms_with_most_spin": [{"atom": "Co108", "spin": 2.7}], "unpaired_electrons_tried_in_either_method": [1, 3], "starts": {"HSE06": 1, "r²SCAN": 12}, "largest_force_ev_per_angstrom": 0.017, "relaxed_positions_of_atoms_that_moved_over_0.15_angstrom": {"O24": [5.34, 10.54, 5.6], "O34": [4.35, 5.65, 8.59], "O70": [3.64, 5.89, 5.64]}}, {"charge": "−3", "unpaired_electrons": 4, "carriers": "some trapped elsewhere in the film", "lowest_of_the_charges_tried_at_fermi_levels": "above 3.58 eV", "formation_energy_in_r2scan_ev": 13.75, "correction_included_in_hse06_ev": 0.38, "bonds_of_the_added_Co": "O at 1.91, O at 1.96, O at 1.97, O at 2.09, O at 2.14, O at 2.33 Å", "atoms_with_most_spin": [{"atom": "Co108", "spin": 2.69}, {"atom": "Ti88", "spin": 0.86, "from_the_added_atom_angstrom": 5.0, "bonds": "O at 2.01, O at 2.07, O at 2.10, O at 2.10, O at 2.12, O at 2.19, O at 2.25 Å"}], "other_minima": [{"uncorrected_energy_over_this_in_hse06_ev": 0.0, "unpaired_electrons": 2}], "unpaired_electrons_tried_in_either_method": [0, 2, 4], "starts": {"HSE06": 4, "r²SCAN": 14}, "largest_force_ev_per_angstrom": 0.024, "relaxed_positions_of_atoms_that_moved_over_0.15_angstrom": {"O24": [5.34, 10.53, 5.6], "O34": [4.36, 5.65, 8.59], "O47": [3.43, 1.75, 4.82]}}]}